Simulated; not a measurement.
{"material": "amorphous Zr₆₀Ti₄₀ oxide", "nominal_atomic_percent": {"O": 66.67, "Ti": 13.33, "Zr": 20.0}, "how_its_cells_were_made": "The learned potential PET-MAD-S 1.6 cooled 6 melts of about 100 atoms (starting temperature 3300 to 3900 K) at 72 to 86 K/ps, with its pressure corrected to DFT's, to 45% of their starting temperature, and then to 300 K in a few ps. VASP, in r²SCAN+rVV10 without spin, then relaxed each glass's atoms and volume at 0 K. Springs kept the hot anions from pairing. So fast a quench leaves more disorder than a real glass has, and the composition may really crystallise or unmix.", "cell": "Number 3 of 6. One cell's values scatter about the glass's.", "atoms_in_the_cell": {"O": 66, "Ti": 13, "Zr": 20}, "structure": {"method": "A learned potential's quench, last relaxed in r²SCAN+rVV10 by our DFT code.", "cubic_cell_side_angstrom": 10.505, "positions_angstrom": {"O": [[3.74, 1.0, 7.05], [6.51, 10.27, 0.15], [8.6, 0.34, 5.28], [0.65, 1.44, 2.17], [6.11, 1.78, 4.4], [1.99, 7.21, 7.47], [8.09, 4.43, 3.89], [7.28, 6.87, 1.55], [2.74, 0.07, 1.13], [3.35, 5.71, 2.8], [5.09, 8.2, 1.16], [5.08, 2.92, 8.54], [2.02, 8.06, 4.29], [0.88, 5.77, 10.09], [8.14, 7.37, 3.98], [9.66, 0.94, 0.1], [1.96, 4.57, 4.84], [8.66, 9.0, 0.49], [5.9, 2.02, 1.48], [5.62, 4.55, 2.92], [7.13, 2.65, 6.59], [6.51, 0.25, 7.66], [10.12, 7.97, 5.87], [4.35, 3.26, 6.02], [1.36, 2.5, 7.52], [4.77, 5.5, 8.04], [5.38, 7.77, 6.43], [1.19, 2.51, 10.23], [0.72, 4.18, 2.06], [9.63, 3.35, 7.17], [0.44, 9.56, 1.07], [8.6, 1.99, 2.27], [1.85, 0.21, 9.07], [8.86, 6.48, 9.47], [0.78, 10.15, 6.67], [10.27, 9.62, 3.54], [7.52, 8.56, 8.58], [7.26, 4.41, 8.4], [9.36, 3.72, 9.6], [7.63, 8.56, 6.03], [1.86, 8.3, 9.73], [9.07, 1.02, 7.87], [3.94, 2.83, 0.03], [5.99, 5.05, 0.08], [8.43, 4.46, 1.26], [5.31, 10.23, 5.57], [10.17, 8.73, 8.55], [10.19, 2.81, 4.75], [4.37, 0.38, 9.42], [7.53, 9.68, 2.75], [8.01, 6.0, 6.36], [0.11, 5.58, 7.0], [2.45, 7.95, 1.66], [3.45, 6.44, 5.63], [3.49, 10.14, 3.74], [5.43, 7.27, 3.83], [4.41, 8.42, 8.76], [10.27, 5.78, 4.29], [1.81, 1.38, 4.98], [2.67, 4.2, 8.73], [3.49, 2.82, 3.59], [7.33, 1.9, 9.64], [3.6, 5.84, 0.3], [3.27, 9.06, 6.68], [10.43, 6.88, 1.76], [5.83, 5.21, 5.57]], "Ti": [[4.8, 10.0, 7.6], [5.59, 1.63, 10.3], [5.7, 4.01, 7.05], [3.91, 7.07, 7.46], [1.18, 0.71, 0.24], [1.52, 9.11, 7.87], [6.95, 0.79, 5.86], [8.21, 2.7, 8.21], [6.93, 8.8, 1.3], [4.29, 4.47, 9.71], [6.68, 6.95, 5.29], [8.99, 8.86, 4.79], [7.83, 5.09, 10.03]], "Zr": [[1.34, 6.49, 5.52], [0.07, 1.49, 6.33], [1.74, 9.47, 2.8], [1.84, 5.9, 1.46], [8.87, 5.96, 2.69], [10.48, 7.78, 10.38], [9.93, 2.95, 0.97], [4.04, 8.47, 4.82], [6.87, 2.92, 2.95], [4.08, 4.71, 4.46], [3.0, 2.06, 8.66], [9.27, 0.04, 2.0], [8.1, 10.3, 9.28], [5.19, 6.16, 1.73], [3.55, 9.03, 0.06], [0.65, 4.31, 8.53], [8.78, 7.51, 7.53], [9.26, 4.55, 5.54], [1.43, 2.91, 3.66], [3.89, 1.32, 4.98]]}}, "density": {"method": "The volume that VASP's r²SCAN+rVV10 gave after the learned potential's quench.", "known_error": "It was 4% from the measured density (root mean square) in 45 oxide glasses and dense films.", "g_per_cm3": 5.02}, "thermal_conductivity": {"method": "Calculated by the harmonic theory of Allen and Feldman, in r²SCAN+rVV10 without spin, by our plane-wave PAW DFT code. That relaxed the cell's atoms again at its volume, to 0.003 eV/Å, and found its force constants by perturbation theory, at 500 eV and Γ. They were interpolated to 4×4×4 wavevectors, with the long-ranged forces of the Born charges. A mode's diffusivity sums its couplings to the others by the heat flux, and we gave that sum's delta function a Gaussian's standard deviation of 1.2 meV, which is four spacings of the lower half of the modes. The modes have Bose–Einstein statistics, and the structure is frozen at every temperature. Anharmonicity, the long free paths of sound waves, any electrons' heat and a film's interfaces are left out.", "known_error": "It usually reads low, and it failed its check on films. For about 55 bulk oxide glasses at room temperature, it gave a median 0.8 of the measured value, and 0.65 to 1.1 for eight in ten. About a quarter of those were measured as diffusivities, which we multiplied by our own heat capacities. For 19 oxide and nitride films the median was 0.8 too, but that range was 0.5 to 1.6, and it predicted the changes between one laboratory's films no better than assuming none. In–Zn and In–Ga–Zn oxides read 0.45 to 0.75, and no oxide of Hf or Zr could be checked. Other temperatures are nearly unchecked, and the cold values can be much lower still, as Si₃N₄'s was at 100 K.", "at_300_k_w_per_m_k": 1.09, "along_x_y_and_z_at_300_k_w_per_m_k": [1.13, 1.09, 1.04], "by_temperature_w_per_m_k": {"100 K": 0.481, "150 K": 0.716, "200 K": 0.886, "250 K": 1.0, "300 K": 1.09, "400 K": 1.19, "500 K": 1.24, "600 K": 1.28}}, "dielectric_response": {"method": "Perturbation theory in r²SCAN+rVV10 by our DFT code, on a shifted 2×2×2 mesh, with the ions' part from the harmonic modes at Γ. One soft mode can dominate that part in a cell.", "known_error": "These weren't themselves checked against measurements. In 356 oxide cells both constants were a median 2% above those of a method in VASP, whose static constant erred by about 25% against measured oxides. That one was 1.6 to 1.8 times too high for five of nine films with much La or Zr, and only 0.4 to 0.6 of the four highest measured constants, those of Nb₂O₅, SrTa₂O₆, LaLuO₃ and a bismuth borate.", "electronic_dielectric_constant": 5.16, "static_dielectric_constant": 24.8, "mean_born_charges_e": {"O": -2.61, "Ti": 5.06, "Zr": 5.33}}, "run_times": ["r²SCAN+rVV10 relaxation, perturbation theory with a field and Allen–Feldman sums in our DFT code (99 atoms): 557 s on 16 vCPUs (AMD EPYC)."]}